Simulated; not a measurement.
{"formula": "CrSnO2", "space_group": "P6_3/mmc", "property": "band gap", "method": {"name": "HSE06, without phonons or spin–orbit coupling", "program": "dft", "known_error": "In our tests HSE06 left no gap in two magnets that are measured to have one of about 1 eV or more."}, "notes": ["The calculation keeps the crystal's symmetry, so it could miss a gap that needs orbitals or charges to order, or atoms to pair.", "The remaining notes are on the crystal's structure and ground state.", "r²SCAN+U can choose the wrong magnetic order, or give one to a crystal that really has none."], "caution": "The crystal's structure or ground state is in some doubt; see the notes after the results.", "structure": {"cell": {"a": 3.062, "c": 13.098}, "sites": [["Cr", "2a", 0, 0, 0], ["Sn", "2c", "1/3", "2/3", 0.25], ["O", "4f", "1/3", "2/3", 0.075]], "relaxed_in": "r²SCAN+U (U = 1 eV on Cr)", "starting_structure": "a calculated one from the Alexandria database"}, "values": {"band_gap_eV": 0.0, "sizes_of_the_largest_moments_within_atomic_spheres_μB": {"Cr": 2.52}}, "ground_state": {"method": "r²SCAN+U", "program": "dft", "energy_above_hull_meV_per_atom": 96, "band_gap_eV": 0.0, "band_gap_with_spin_orbit_eV": 0.0, "magnetic_order": "ferromagnetic", "kind_of_order_is_decided_in_this_method": false}, "notes_on_the_results": {"notes": ["Neither spin has a gap at the Fermi level in HSE06.", "The remaining notes are on the crystal's structure and ground state.", "The magnetic order is undecided, since the lowest states are too close to rank with confidence.", "The crystal comes out as a metal with its U, which suits insulators: a U favours moments, and an order of charges or orbitals that would open a gap can be missed."]}, "run_times": {"this_property": ["HSE06 single point with band energies, 2 runs (8 atoms, 162 k-points, bands at 6 k-points, spin-polarised): 20 to 34 s each on 16 vCPUs (AMD EPYC).", "PBEsol+U single point, 6 runs (8 atoms, 50 k-points, spin-polarised): 4 to 6 s each on 4 vCPUs (AMD EPYC), summing to 31 s.", "PBEsol+U search for the lowest filling of the orbitals (8 atoms, 50 k-points, spin-polarised, light settings): 5 s on 4 vCPUs (AMD EPYC).", "Together these used 17 vCPU-minutes."]}}